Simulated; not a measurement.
{"formula": "Cu3TaS4", "space_group": "P-43m", "property": "point defect", "of": {"defect": "P on S's site"}, "method": {"name": "r²SCAN supercell at one k-point, searched from several starting structures in PBEsol, corrected for its size, and set against HSE06's band edges", "program": "VASP 6.6.1, with our DFT code for the band edges and the permittivity, and pydefect 0.10.1 for the correction", "known_error": "Twenty-four acceptors' levels were 0.26 eV from measured ones on average, and mostly too deep; formation energies were 0.5 eV off for Schottky and Frenkel pairs, nearly all in halides, and a like calculation of neutral oxygen vacancies was 0.8 eV off."}, "notes": ["Charges from +1 to −1 were calculated, in a supercell of 48 atoms whose images lie 9.5 Å apart. There, at one mean-value k-point, away from Γ, VASP relaxed nine defect structures with PBEsol, and then, with r²SCAN, the best at each charge that the defect held. A relaxation stops, often at its first step in the second functional, once it is predicted to gain under 4 meV more in the first or 8 meV in the second, and that gain is counted. One that runs out of steps may have up to 50 meV left. The size correction (after Kumagai and Oba) uses a static permittivity of 6.1.", "The remaining notes are on the crystal's structure and ground state.", "r²SCAN puts Cu's and Ag's filled d levels too high, so such a compound's gap is typically 0.6 to 1.1 eV too narrow, and can close."], "caution": "Some of these results are doubtful; see the notes after them.", "structure": {"cell": {"a": 5.493}, "sites": [["Cu", "3c", 0, 0.5, 0.5], ["Ta", "1b", 0.5, 0.5, 0.5], ["S", "4e", 0.2576, 0.2576, 0.2576]], "relaxed_in": "r²SCAN", "starting_structure": "a calculated one from the Materials Project"}, "values": {"host_band_gap_eV": 2.92, "stable_charges": [0, -1], "further_charges_may_be_stable": true, "transition_levels": [{"charges": "0/-1", "above_valence_band_eV": null, "below_conduction_band_eV": null}], "formation_energy_with_fermi_level_at_valence_band_top_eV": {"+1": 1.41, "0": null, "-1": 2.38}, "formation_energy_with_fermi_level_in_mid_gap_eV": 0.92, "growth_for_these_energies": {"favours_the_defect": "most", "chemical_potentials_from_elements_at_0_K_eV": {"P": -0.22, "S": -0.88}, "in_equilibrium_with": ["solid Cu₂P from Alexandria", "solid CuP₂ from the Materials Project", "solid Cu₂Ta₃S₆ from the Materials Project"]}, "unpaired_electrons": {"0": 1, "-1": 0}}, "ground_state": {"method": "r²SCAN", "program": "our DFT code", "energy_above_hull_meV_per_atom": 0, "magnetic_order": "none"}, "notes_on_the_results": {"notes": ["Aligned by the mean electrostatic potential, HSE06's valence-band top lies 0.64 eV below r²SCAN's, and its conduction-band bottom 0.18 eV above r²SCAN's, whose gap is 2.10 eV with the supercell's settings. These values leave out spin–orbit coupling, which narrows the ground state's gap by 0.05 eV. Unless it is said below, a deep level stays put while those edges move, so its depth changes by that edge's shift.", "It isn't clear whether one of its orbitals shifts with a band edge from r²SCAN to HSE06, which leaves its donor level (between 2.46 and 2.92 eV below the conduction-band bottom) and its acceptor level (between 0.51 and 1.15 eV above the valence-band top) unsettled.", "At a charge of −1, it has 3 Cu at 2.31 Å and 1 Ta at 2.33 Å, where S had 1 Ta at 2.31 Å and 3 Cu at 2.36 Å. At a charge of 0, with one unpaired electron and 54% of the atoms' spin on three Cu, one P and one S, it has 3 Cu at 2.28 to 2.35 Å and 1 Ta at 2.35 Å, where S had 1 Ta at 2.31 Å and 3 Cu at 2.36 Å.", "At a charge of 0 the defect can capture an electron from the conduction-band bottom, which frees 1.77 eV. Its luminescence isn't settled, since its level (0/−1) turns on whether one of its orbitals moves with a band edge, which is in doubt, so these numbers are only for information. The atoms then move, by 1.8 amu^½ Å in mass-weighted distance, and give 0.07 eV to phonons, so the emission peaks at 1.70 eV. They relax too little within the cell for the phonons' energy to be told from noise, but by a classical estimate the band is 0.14 eV wide at half its height at 300 K. As it came, that energy is 32 meV, for a Huang–Rhys factor of 2.1, which is only for information. The two states' parabolas cross 10.6 eV up, which is the classical barrier to capture without light. Any error in HSE06's gap passes into these energies.", "These further numbers aren't settled. At a charge of 0 the search for a trapped hole found one that is bound by 0.87 eV, but only 19% of it lies on its leading atom. The distortion that traps the hole costs 0.07 eV, so that its light would peak at 1.98 eV.", "These numbers aren't settled, and are only for information. With the Fermi level at the valence-band top, the formation energy came out at 1.24 eV at a charge of 0. Counted from the valence-band top, the runs put the level (0/−1) at 1.15 eV.", "With the Fermi level less than 0.54 eV below the conduction-band bottom its energy is below zero, so it would form until it had pushed the Fermi level back.", "At a charge of +1, where it isn't stable, the last carriers may be the band's own, which only so small a cell holds near the defect. Only the nearest neighbours are listed, so longer bonds may be left out. HSE06 often makes so wide a gap too narrow, by a few tenths of an eV or, in the widest, by over 2 eV, so levels may lie further from one edge or both than is given, and one just inside the true gap may be missed. The edges' error also passes into the formation energies of charged states, and of those with a shallow or localised carrier."]}, "run_times": {"this_property": ["Our DFT code, r²SCAN single point (8 atoms, 54 k-points): 5 s on 4 vCPUs (AMD EPYC 9R45).", "Our DFT code, HSE06 single point with band energies (8 atoms, 54 k-points, bands at 4 k-points): 18 s on 16 vCPUs (AMD EPYC).", "Our DFT code, r²SCAN single point with band energies (8 atoms, 108 k-points, bands at 4 k-points): 3 s on 4 vCPUs (AMD EPYC).", "Our DFT code, r²SCAN DFPT Γ-point phonons, permittivity and Born charges with their ground state (8 atoms, 5×5×5 k-mesh, further k-points of its own for the field's response): 19 s on 16 vCPUs (AMD EPYC).", "pydefect, finite-size charge corrections, 14 runs: 2 s each on 4 vCPUs, summing to 28 s.", "Its runs, timed or not, include those on the perfect crystal, and any on an element, but not those behind its hull of competing phases."]}}